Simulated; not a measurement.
{"series": "Loss of an alkene from NEt2 in Ta(NEt2)Z4, in the gas", "what_changes": "the ligand Z, which stays", "about": "These values are gathered from the members' own records, and the series may have further members that aren't given here. A pair of members is compared in the methods that have both. The methods disagree on it if two put it in opposite orders, each by more than any stated margin, and it's otherwise too close to tell if one is within that margin. Signs are counted likewise. A percentage is null where the mean size is within the margin. Agreement between methods doesn't show that they're right.", "quantities": [{"quantity": "the reaction's enthalpy at 298 K, in kJ/mol", "methods_and_checks": ["Single points, in Gaussian bases, on PBE0-D3(BJ) structures, with shared vibrational and spin–orbit terms. CCSD(T) is in a triple-zeta basis, with MP2's correction to quadruple zeta. A member may never have been made. The check that follows covers only the members that are marked as within it. On 16 measured enthalpies of reductive elimination (of H2, CH4, SiH4 or a halogen, mostly from groups 13 and 14), ωB97M-V is off by a mean of 11 kJ/mol (3.7%), and passes the marks that were set beforehand."], "members": [{"member": "TaF4(NEt2) (Z = F)", "ωB97M-V": 74.6, "PBE0-D3(BJ)": 88.9, "r²SCAN-D4": 81.1, "ωB97M(2)": 79.5, "CCSD(T)": 73.4}, {"member": "TaCl4(NEt2) (Z = Cl)", "ωB97M-V": 81.3, "PBE0-D3(BJ)": 95.8, "r²SCAN-D4": 85.5, "ωB97M(2)": 87.0, "CCSD(T)": 80.6}, {"member": "Ta(NEt2)5 (Z = NEt2, diethylamido)", "ωB97M-V": 65.1, "PBE0-D3(BJ)": 74.6, "r²SCAN-D4": 65.8, "ωB97M(2)": 68.0}], "agreement": {"margin": 4.0, "all methods": {"on_each_member's_sign": {"agree": 3, "disagree": 0}, "on_each_pair's_order": {"agree": 3, "disagree": 0}}, "PBE0-D3(BJ) against ωB97M-V": {"on_each_member's_sign": {"agree": 3, "disagree": 0}, "on_each_pair's_order": {"agree": 3, "disagree": 0}, "mean_difference": 12.8, "mean_absolute_difference_as_percent_of_the_mean_size": 17.3, "mean_absolute_difference_in_changes_between_members_as_percent_of_their_mean_size": 30.9}, "r²SCAN-D4 against ωB97M-V": {"on_each_member's_sign": {"agree": 3, "disagree": 0}, "on_each_pair's_order": {"agree": 3, "disagree": 0}, "mean_difference": 3.8, "mean_absolute_difference_as_percent_of_the_mean_size": 5.2, "mean_absolute_difference_in_changes_between_members_as_percent_of_their_mean_size": 35.8}, "ωB97M(2) against ωB97M-V": {"on_each_member's_sign": {"agree": 3, "disagree": 0}, "on_each_pair's_order": {"agree": 3, "disagree": 0}, "mean_difference": 4.5, "mean_absolute_difference_as_percent_of_the_mean_size": 6.1, "mean_absolute_difference_in_changes_between_members_as_percent_of_their_mean_size": 17.3}, "CCSD(T) against ωB97M-V": {"on_each_member's_sign": {"agree": 2, "disagree": 0}, "on_each_pair's_order": {"agree": 1, "disagree": 0}, "mean_difference": -0.95, "mean_absolute_difference_as_percent_of_the_mean_size": 1.2, "mean_absolute_difference_in_changes_between_members_as_percent_of_their_mean_size": 7.5}}}, {"quantity": "the saddle point's enthalpy over the separate reactants at 298 K, in kJ/mol", "methods_and_checks": ["Single points, in Gaussian bases, on PBE0-D3(BJ) structures, with shared vibrational and spin–orbit terms. CCSD(T) is in a triple-zeta basis, with MP2's correction to quadruple zeta. A member may never have been made. The check that follows covers only the members that are marked as within it. A check on 9 measured activation energies (of β-hydride elimination from alkyls of B, Al and Ga, and of the decay of SiH4, Si2H6 and GeH4) missed its marks, as only 5 gave a saddle in PBE0. With ωB97M-V added for such saddles, 9 of the same cases give one, and ωB97M-V is off by a mean of 10 kJ/mol (6.3%), and most on Si2H6, whose saddle lies under its products. Its changes between like molecules are 83% off, and too few are clear for a verdict."], "members": [{"member": "TaF4(NEt2) (Z = F)", "ωB97M-V": 290.4, "PBE0-D3(BJ)": 284.9, "r²SCAN-D4": 268.5, "ωB97M(2)": 288.6, "CCSD(T)": 289.6}, {"member": "Ta(NEt2)5 (Z = NEt2, diethylamido)", "ωB97M-V": 288.3, "PBE0-D3(BJ)": 281.8, "r²SCAN-D4": 277.1, "ωB97M(2)": 288.7}], "agreement": {"margin": 4.0, "all methods": {"on_each_member's_sign": {"agree": 2, "disagree": 0}, "on_each_pair's_order": {"agree": 0, "disagree": 0, "too_close_to_tell": 1}}, "PBE0-D3(BJ) against ωB97M-V": {"on_each_member's_sign": {"agree": 2, "disagree": 0}, "on_each_pair's_order": {"agree": 0, "disagree": 0, "too_close_to_tell": 1}, "mean_difference": -6.0, "mean_absolute_difference_as_percent_of_the_mean_size": 2.1, "mean_absolute_difference_in_changes_between_members_as_percent_of_their_mean_size": null}, "r²SCAN-D4 against ωB97M-V": {"on_each_member's_sign": {"agree": 2, "disagree": 0}, "on_each_pair's_order": {"agree": 0, "disagree": 0, "too_close_to_tell": 1}, "mean_difference": -16.5, "mean_absolute_difference_as_percent_of_the_mean_size": 5.7, "mean_absolute_difference_in_changes_between_members_as_percent_of_their_mean_size": null}, "ωB97M(2) against ωB97M-V": {"on_each_member's_sign": {"agree": 2, "disagree": 0}, "on_each_pair's_order": {"agree": 0, "disagree": 0, "too_close_to_tell": 1}, "mean_difference": -0.7, "mean_absolute_difference_as_percent_of_the_mean_size": 0.4, "mean_absolute_difference_in_changes_between_members_as_percent_of_their_mean_size": null}}}]}